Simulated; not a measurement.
{"formula": "C2H12Br4HgN2O", "space_group": "P2_1/m", "property": "electric field gradients and quadrupole couplings", "method": {"name": "r²SCAN+rVV10", "program": "dft", "known_error": "These runs use's own PAW data, which differ from the ground state's."}, "notes": ["The gradients are for atoms at rest. Vzz is the tensor's principal value of largest size. A coupling is the size of eQVzz/h, for the isotope's tabulated quadrupole moment Q (Stone, IAEA, INDC(NDS)-0833, 2021). A site's number counts its element's sites in the structure's order.", "Spin–orbit coupling is left out, which can move the gradients at and beside Hg. In our tests it moved some heavy elements' by next to nothing, and Bi's in Bi₂Se₃ by over half.", "We haven't compared a gradient at Hg with measurement, so the known error doesn't cover it.", "Our tests had no ²H, and no ¹⁴N in a molecule. Where water or a CH₃, NH₃ or NH₄ group turns, a measured coupling is an average, and can be far smaller.", "The remaining notes are on the crystal's structure and ground state.", "In a crystal of molecules, the gap in r²SCAN+rVV10 was typically 35 to 45% narrower than by G₀W₀ in our tests."], "values": {"sites": {"N": {"Vzz_1e21_V_per_m2": 1.77, "asymmetry": 0.32, "isotope": "14N", "quadrupole_coupling_size_MHz": 0.874, "highest_NQR_line_MHz": 0.725}, "H1": {"Vzz_1e21_V_per_m2": 3.92, "asymmetry": 0.16, "isotope": "2H", "quadrupole_coupling_size_MHz": 0.271, "highest_NQR_line_MHz": 0.214}, "H2": {"Vzz_1e21_V_per_m2": 2.85, "asymmetry": 0.02, "isotope": "2H", "quadrupole_coupling_size_MHz": 0.197, "highest_NQR_line_MHz": 0.149}, "H3": {"Vzz_1e21_V_per_m2": 2.77, "asymmetry": 0.02, "isotope": "2H", "quadrupole_coupling_size_MHz": 0.192, "highest_NQR_line_MHz": 0.145}, "H4": {"Vzz_1e21_V_per_m2": 2.52, "asymmetry": 0.07, "isotope": "2H", "quadrupole_coupling_size_MHz": 0.174, "highest_NQR_line_MHz": 0.134}, "H5": {"Vzz_1e21_V_per_m2": 2.45, "asymmetry": 0.1, "isotope": "2H", "quadrupole_coupling_size_MHz": 0.169, "highest_NQR_line_MHz": 0.131}, "H6": {"Vzz_1e21_V_per_m2": 2.67, "asymmetry": 0.04, "isotope": "2H", "quadrupole_coupling_size_MHz": 0.184, "highest_NQR_line_MHz": 0.14}, "Hg": {"Vzz_1e21_V_per_m2": -14.2, "asymmetry": 0.77, "Vzz_axis": "along b", "isotope": "201Hg", "quadrupole_coupling_size_MHz": 133, "highest_NQR_line_MHz": 72.5}, "C": {"Vzz_1e21_V_per_m2": 4.04, "asymmetry": 0.38}, "O": {"Vzz_1e21_V_per_m2": -16.6, "asymmetry": 0.64, "isotope": "17O", "quadrupole_coupling_size_MHz": 10.3, "highest_NQR_line_MHz": 2.89}, "Br1": {"Vzz_1e21_V_per_m2": 28.0, "asymmetry": 0.07, "isotope": "79Br", "quadrupole_coupling_size_MHz": 209, "highest_NQR_line_MHz": 105}, "Br2": {"Vzz_1e21_V_per_m2": 20.2, "asymmetry": 0.28, "isotope": "79Br", "quadrupole_coupling_size_MHz": 151, "highest_NQR_line_MHz": 76.3}, "Br3": {"Vzz_1e21_V_per_m2": 33.1, "asymmetry": 0.14, "isotope": "79Br", "quadrupole_coupling_size_MHz": 247, "highest_NQR_line_MHz": 124}}}, "structure": {"cell": {"a": 6.452, "b": 11.004, "c": 8.254, "beta": 105.39}, "sites": [["N", "4f", 0.1923, 0.0431, 0.2056], ["H", "4f", 0.0611, 0.6816, 0.6105], ["H", "4f", 0.1313, 0.1252, 0.2302], ["H", "4f", 0.1496, 0.5231, 0.2791], ["H", "4f", 0.1674, 0.0834, 0.954], ["H", "4f", 0.2069, 0.5726, 0.0079], ["H", "4f", 0.3581, 0.0488, 0.244], ["Hg", "2e", 0.411, 0.25, 0.7335], ["C", "4f", 0.1203, 0.0098, 0.0248], ["O", "2e", 1.0049, 0.25, 0.3482], ["Br", "2e", 0.4967, 0.25, 0.0691], ["Br", "2e", 0.8237, 0.25, 0.6983], ["Br", "4f", 0.2844, 0.0305, 0.6343]], "relaxed_in": "r²SCAN+rVV10", "starting_structure": "a measured one from the Crystallography Open Database"}, "ground_state": {"method": "r²SCAN+rVV10", "program": "dft", "energy_above_hull_meV_per_atom": 71, "magnetic_order": "none"}, "run_times": {"this_property": ["r²SCAN+rVV10 single point with electric field gradients (44 atoms, 72 k-points): 43 s on 4 vCPUs (Intel Xeon)."]}}